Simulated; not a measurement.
{"formula": "CoTi3Sn2(PO4)6", "space_group": "P1", "property": "band gap and magnetic moments under pressure", "method": {"name": "r²SCAN+U (U = 2.3 eV on Co and 1.4 eV on Ti), from cells of slightly less and more volume with the shape and atoms relaxed, at 0 K", "program": "dft", "known_error": "In our tests of r²SCAN on nine mostly stiff crystals without moments, the gap's dE/d ln V was on average 1.0 eV from the measured one and its dE/dP 7 meV per GPa, though a soft crystal's error per GPa can be many times that, and those tests say nothing of a magnet's slopes."}, "notes": ["The slopes leave out spin–orbit coupling, which can change them.", "The remaining notes are on the crystal's structure and ground state.", "In our tests on oxides, the gap in r²SCAN with a U missed measured ones by 0.5 eV on average, and was about as often too wide as too narrow.", "r²SCAN+U can choose the wrong magnetic order, or give one to a crystal that really has none.", "With a U, an order of the d orbitals can distort a crystal far more than it really does."], "caution": "The crystal's structure or ground state is in some doubt; see the notes after the results.", "structure": {"cell": {"a": 8.331, "b": 8.35, "c": 9.147, "alpha": 90.12, "beta": 117.02, "gamma": 119.92}, "sites": [["Co", "1a", 0, 0, 0], ["Ti", "1a", 0.3698, 0.1873, 0.5601], ["Ti", "1a", 0.3878, 0.6968, 0.0866], ["Ti", "1a", 0.9749, 0.4896, 0.4669], ["Sn", "1a", 0.6467, 0.3259, 0.9766], ["Sn", "1a", 0.7324, 0.87, 0.6053], ["P", "1a", 0.1746, 0.7998, 0.2734], ["P", "1a", 0.1873, 0.8794, 0.7771], ["P", "1a", 0.4623, 0.5872, 0.778], ["P", "1a", 0.4705, 0.381, 0.2724], ["P", "1a", 0.8912, 0.0955, 0.2726], ["P", "1a", 0.8964, 0.3138, 0.7783], ["O", "1a", 0.008, 0.868, 0.7981], ["O", "1a", 0.0713, 0.49, 0.9358], ["O", "1a", 0.0808, 0.6154, 0.325], ["O", "1a", 0.0813, 0.7326, 0.6107], ["O", "1a", 0.0841, 0.1131, 0.44], ["O", "1a", 0.2559, 0.5283, 0.6113], ["O", "1a", 0.3215, 0.0827, 0.7585], ["O", "1a", 0.3228, 0.1963, 0.1279], ["O", "1a", 0.3231, 0.975, 0.4404], ["O", "1a", 0.3304, 0.8066, 0.2239], ["O", "1a", 0.3451, 0.8608, 0.9344], ["O", "1a", 0.4175, 0.532, 0.2257], ["O", "1a", 0.4417, 0.5855, 0.9348], ["O", "1a", 0.4587, 0.35, 0.4376], ["O", "1a", 0.5119, 0.4337, 0.7585], ["O", "1a", 0.6518, 0.7867, 0.8002], ["O", "1a", 0.6733, 0.2439, 0.7587], ["O", "1a", 0.6916, 0.8917, 0.223], ["O", "1a", 0.7073, 0.47, 0.3258], ["O", "1a", 0.8536, 0.2423, 0.325], ["O", "1a", 0.8778, 0.3552, 0.6121], ["O", "1a", 0.9291, 0.1466, 0.7991], ["O", "1a", 0.9392, 0.1348, 0.1322], ["O", "1a", 0.994, 0.8068, 0.1322]], "relaxed_in": "r²SCAN+U (U = 2.3 eV on Co and 1.4 eV on Ti)", "starting_structure": "a calculated one from the Materials Project"}, "values": {"gap_slope_with_pressure_meV_per_GPa": 41.2, "gap_slope_with_log_volume_eV": -2.04, "least_direct_gap_slope_with_log_volume_eV": -2.13, "log_moment_slope_with_log_volume": 0.0, "hydrostatic_bulk_modulus_GPa": 49.4}, "ground_state": {"method": "r²SCAN+U", "program": "dft", "energy_above_hull_meV_per_atom": 5, "band_gap_eV": 2.41, "band_gap_with_spin_orbit_eV": 2.4, "magnetic_order": "ferromagnetic", "kind_of_order_is_decided_in_this_method": false}, "notes_on_the_results": {"notes": ["With 2% less and more volume (steps of 0.02 in ln V), and the shape and atoms relaxed, in the same magnetic order, the pressure changes by +1.00 and −0.98 GPa, which is a bulk modulus of 49.4 GPa. Each 1% of volume changes a by 0.42%, b by 0.42% and c by 0.23%, and the angles too.", "The r²SCAN+U gap changes by +39 meV when squeezed and by −43 meV when stretched, so dE/d ln V is −2.04 eV and dE/dP is 41.2 meV per GPa.", "The least direct gap changes by +40 meV when squeezed and by −45 meV when stretched, so its dE/d ln V is −2.13 eV and its dE/dP is 43.1 meV per GPa.", "The integral of the spin density's size, which is 0.08 μB per atom, changes by 0.00% when squeezed and by 0.00% when stretched, so d ln m/d ln V is 0.00. The net moment doesn't change.", "The remaining notes are on the crystal's structure and ground state.", "The crystal's structure is within 0.1 Å of space group R3.", "The crystal's relaxation began in space group R3 with 36 atoms in the primitive cell, and didn't keep that symmetry.", "The magnetic order is undecided, since the lowest states are too close to rank with confidence. The spins lie 8.3 Å or more apart and hardly couple, so they would be paramagnetic at all but the lowest temperatures."]}, "run_times": {"this_property": ["r²SCAN+U relaxation in a fixed cell, 9 runs (36 atoms, 100 k-points, spin-polarised): from 3.1 min (1 step) to 17 min (7 steps) on 16 vCPUs, summing to 1.7 h.", "r²SCAN+U single point with band energies, 3 runs (36 atoms, 100 k-points, spin-polarised): from 83 s to 97 s (both of those: bands at 51 k-points) on 16 vCPUs (AMD EPYC), summing to 4.5 min.", "Together these used 29 vCPU-hours."]}}